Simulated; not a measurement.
{"formula": "La2PtAu", "space_group": "P2_1/m", "property": "plasma frequency and Fermi velocity", "method": {"name": "r²SCAN", "program": "The DFT code and BoltzTraP2 26.3.1", "known_error": "In our tests on 28 metals, its plasma frequencies missed the measured ones by 13% in the median and were mostly too high, most of all in the magnets Fe and FeSn, at 1.7 and 2.6 times the measured."}, "notes": ["BoltzTraP2 interpolated the bands from 15200 irreducible k-points. The sums over the Fermi surface are at 300 K, without spin–orbit coupling. The plasma frequency is Drude's, unscreened. All electrons are taken to have one mean free path λ, which isn't calculated. Correlations that make electrons heavier are left out."], "structure": {"cell": {"a": 6.126, "b": 4.605, "c": 8.003, "beta": 109.94}, "sites": [["La", "2e", 0.2246, 0.25, 0.4395], ["La", "2e", 0.2336, 0.25, 0.9251], ["Pt", "2e", 0.6877, 0.25, 0.2947], ["Au", "2e", 0.6797, 0.25, 0.7936]], "relaxed_in": "r²SCAN", "starting_structure": "a calculated one from the Open Quantum Materials Database"}, "values": {"plasma_frequency_eV": 4.51, "rms_fermi_velocity_1e5_m_per_s": 5.22, "resistivity_times_mean_free_path_1e-16_ohm_m2": 13.3, "lowest_plasma_frequency_eV": 4.16, "highest_plasma_frequency_eV": 4.86, "resistivity_times_mean_free_path_along_best_axis_1e-16_ohm_m2": 11.7, "resistivity_times_mean_free_path_along_worst_axis_1e-16_ohm_m2": 15.6}, "ground_state": {"method": "r²SCAN", "program": "dft", "energy_above_hull_meV_per_atom": 0, "magnetic_order": "none"}, "notes_on_the_results": {"notes": ["The plasma frequency is 4.86 eV along b, 4.47 at 2° from the normal to the bc plane and 4.16 at 2° from c, with a root mean square of 4.51. On their own k-mesh, these sums have 0.75 states per eV and atom at the Fermi level.", "The resistivity times λ is 11.7 × 10⁻¹⁶ Ω m² along b, 13.1 at 3° from the normal to the bc plane and 15.6 at 3° from c, with a harmonic mean of 13.3."]}, "run_times": {"this_property": ["r²SCAN single point with band energies, 27 runs (8 atoms, 200 k-points): from 10 s (bands at 320 k-points) to 1.8 min (bands at 1,267 k-points) on 16 vCPUs, summing to 19 min.", "BoltzTraP2, band interpolation and Boltzmann transport, 4 runs (8 atoms, 6 bands): from 4 s (104 irreducible k-points) to 26 s (2,038 irreducible k-points) on 4 vCPUs (AMD EPYC), summing to 41 s.", "BoltzTraP2, band interpolation and Boltzmann transport, 2 runs (8 atoms, 6 bands): 65 s (5,351 irreducible k-points) and 14 min (15,200 irreducible k-points) on 32 vCPUs (Intel Xeon).", "Together these used 13 vCPU-hours."]}}